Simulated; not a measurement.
{"formula": "Zr3V4Fe2", "space_group": "P-1", "property": "electric field gradients and quadrupole couplings", "method": {"name": "r²SCAN", "program": "dft", "known_error": "In our tests on 74 crystals, none a known magnet or with a U, 83 quadrupole couplings lay typically 10% from the measured ones, but small ones can be far off, and in four salts with nearly degenerate d orbitals Fe's Mössbauer splittings were mostly 1.6 to 3 times too large."}, "notes": ["The gradients are for atoms at rest. Vzz is the tensor's principal value of largest size. A coupling is the size of eQVzz/h, for the isotope's tabulated quadrupole moment Q (Stone, IAEA, INDC(NDS)-0833, 2021). A site's number counts its element's sites in the structure's order.", "The gradients are those of the magnetic state, whose order, uneven filling of the orbitals or slight distortion can give a site a gradient or an asymmetry that the structure's symmetry forbids. Where it makes a site's atoms differ, the largest is given. An NQR line leaves out the hyperfine field of that order, which would split it.", "The remaining notes are on the crystal's structure and ground state.", "r²SCAN puts the magnetic metals Cr, Fe and Co too low in energy beside many of their compounds, so one that has been made can seem unstable, most of all where that element is among its competing phases.", "r²SCAN can give a metal moments that are too large, or that the real one lacks, and can choose the wrong order."], "caution": "Some of these results are doubtful; see the notes after them.", "structure": {"cell": {"a": 5.081, "b": 5.1, "c": 12.701, "alpha": 89.01, "beta": 88.48, "gamma": 61.15}, "sites": [["Zr", "2i", 0.0029, 0.4949, 0.1232], ["Zr", "2i", 0.3324, 0.8336, 0.5424], ["Zr", "2i", 0.3336, 0.8388, 0.7929], ["V", "1a", 0, 0, 0], ["V", "1g", 0, 0.5, 0.5], ["V", "2i", 0.1685, 0.1633, 0.3324], ["V", "2i", 0.3316, 0.3372, 0.6675], ["V", "2i", 0.3357, 0.8265, 0.1657], ["Fe", "1d", 0.5, 0, 0], ["Fe", "1e", 0.5, 0.5, 0], ["Fe", "2i", 0.1674, 0.6637, 0.3323]], "relaxed_in": "r²SCAN", "starting_structure": "a calculated one from the Materials Project"}, "values": {"sites": {"Zr1": {"Vzz_1e21_V_per_m2": 1.22, "asymmetry": 0.81, "isotope": "91Zr", "quadrupole_coupling_size_MHz": 5.18, "highest_NQR_line_MHz": 1.41}, "Zr2": {"Vzz_1e21_V_per_m2": -0.65, "asymmetry": 0.49, "isotope": "91Zr", "quadrupole_coupling_size_MHz": 2.76, "highest_NQR_line_MHz": 0.793}, "Zr3": {"Vzz_1e21_V_per_m2": 1.1, "asymmetry": 0.12, "isotope": "91Zr", "quadrupole_coupling_size_MHz": 4.67, "highest_NQR_line_MHz": 1.4}, "V1": {"Vzz_1e21_V_per_m2": -1.71, "asymmetry": 0.28, "Vzz_axis": "at 30° to its shortest bond (to Fe)", "isotope": "51V", "quadrupole_coupling_size_MHz": 2.15, "highest_NQR_line_MHz": 0.457}, "V2": {"Vzz_1e21_V_per_m2": -1.07, "asymmetry": 0.03, "Vzz_axis": "along c", "isotope": "51V", "quadrupole_coupling_size_MHz": 1.35, "highest_NQR_line_MHz": 0.288}, "V3": {"Vzz_1e21_V_per_m2": -1.02, "asymmetry": 0.48, "Vzz_axis": "at 32° to its shortest bond (to Fe)", "isotope": "51V", "quadrupole_coupling_size_MHz": 1.28, "highest_NQR_line_MHz": 0.269}, "V4": {"Vzz_1e21_V_per_m2": -1.12, "asymmetry": 0.34, "Vzz_axis": "at 37° to its shortest bond (to Fe)", "isotope": "51V", "quadrupole_coupling_size_MHz": 1.41, "highest_NQR_line_MHz": 0.298}, "V5": {"Vzz_1e21_V_per_m2": -1.43, "asymmetry": 0.05, "Vzz_axis": "at 34° to its shortest bond (to Fe)", "isotope": "51V", "quadrupole_coupling_size_MHz": 1.8, "highest_NQR_line_MHz": 0.385}, "Fe1": {"Vzz_1e21_V_per_m2": -1.77, "asymmetry": 0.27}, "Fe2": {"Vzz_1e21_V_per_m2": -1.83, "asymmetry": 0.2}, "Fe3": {"Vzz_1e21_V_per_m2": -1.28, "asymmetry": 0.44}}}, "ground_state": {"method": "r²SCAN", "program": "dft", "energy_above_hull_meV_per_atom": 1, "magnetic_order": "ferrimagnetic"}, "notes_on_the_results": {"notes": ["By Löwdin's projections, V1's d orbitals hold 3.94 electrons, and dxy + dx²−y² − (dxz + dyz)/2 − dz² is +0.03, with z along the axis of Vzz; V4's d orbitals hold 3.97 electrons, and dxy + dx²−y² − (dxz + dyz)/2 − dz² is −0.07, with z along the axis of Vzz; V5's d orbitals hold 3.95 electrons, and dxy + dx²−y² − (dxz + dyz)/2 − dz² is −0.03, with z along the axis of Vzz. These counts move charge from anions to cations, so they compare only between sites with like neighbours, and to about 0.03 electron. A positive imbalance makes Vzz more positive, but uneven p orbitals, which aren't counted, often outweigh it.", "At Zr1, Zr2, Zr3, Fe1, Fe2 and Fe3, a coarser mesh of k-points may change the gradient by up to a quarter, or by 0.04 × 10²¹ V/m² where it is small.", "Where the asymmetry is near 1, Vzz's sign and axis say little."]}, "run_times": {"this_property": ["r²SCAN single point with electric field gradients, 2 runs (18 atoms, spin-polarised): 3.6 min (320 k-points) and 8.5 min (720 k-points) on 16 vCPUs (AMD EPYC).", "r²SCAN single point (18 atoms, 320 k-points, spin-polarised): 4.3 min on 16 vCPUs (AMD EPYC).", "Together these used 4.4 vCPU-hours."]}}